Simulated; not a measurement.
{"formula": "Sc3MnRh4", "space_group": "R-3m", "property": "electric field gradients and quadrupole couplings", "method": {"name": "r²SCAN", "program": "dft", "known_error": "In our tests on 74 crystals, none a known magnet or with a U, 83 quadrupole couplings lay typically 10% from the measured ones, but small ones can be far off, and in four salts with nearly degenerate d orbitals Fe's Mössbauer splittings were mostly 1.6 to 3 times too large."}, "notes": ["The gradients are for atoms at rest. Vzz is the tensor's principal value of largest size. A coupling is the size of eQVzz/h, for the isotope's tabulated quadrupole moment Q (Stone, IAEA, INDC(NDS)-0833, 2021). A site's number counts its element's sites in the structure's order.", "The gradients are those of the magnetic state, whose order, uneven filling of the orbitals or slight distortion can give a site a gradient or an asymmetry that the structure's symmetry forbids. Where it makes a site's atoms differ, the largest is given. An NQR line leaves out the hyperfine field of that order, which would split it.", "The remaining notes are on the crystal's structure and ground state.", "r²SCAN can give a metal moments that are too large, or that the real one lacks, and can choose the wrong order."], "caution": "Some of these results are doubtful; see the notes after them.", "values": {"sites": {"Sc1": {"Vzz_1e21_V_per_m2": 0.13, "asymmetry": 0.0, "Vzz_axis": "along c (towards a neighbouring Rh)", "isotope": "45Sc", "quadrupole_coupling_size_MHz": 0.689, "highest_NQR_line_MHz": 0.148}, "Sc2": {"Vzz_1e21_V_per_m2": 0.15, "asymmetry": 0.0, "Vzz_axis": "along c (towards a neighbouring Rh)", "isotope": "45Sc", "quadrupole_coupling_size_MHz": 0.798, "highest_NQR_line_MHz": 0.171}, "Mn": {"Vzz_1e21_V_per_m2": -0.26, "asymmetry": 0.0, "isotope": "55Mn", "quadrupole_coupling_size_MHz": 2.1, "highest_NQR_line_MHz": 0.629}, "Rh1": {"Vzz_1e21_V_per_m2": 5.01, "asymmetry": 0.0}, "Rh2": {"Vzz_1e21_V_per_m2": -4.48, "asymmetry": 0.0}}}, "structure": {"cell": {"a": 4.477, "c": 21.95}, "sites": [["Sc", "3a", 0, 0, 0], ["Sc", "6c", 0, 0, 0.246], ["Mn", "3b", 0, 0, 0.5], ["Rh", "6c", 0, 0, 0.1246], ["Rh", "6c", 0, 0, 0.3755]], "relaxed_in": "r²SCAN", "starting_structure": "a guess, made by putting other elements into another crystal's structure, and relaxing or resizing it with learned potentials"}, "ground_state": {"method": "r²SCAN", "program": "dft", "energy_above_hull_meV_per_atom": 3, "magnetic_order": "ferromagnetic"}, "notes_on_the_results": {"notes": ["At Mn, Rh1 and Rh2, a coarser mesh of k-points may change the gradient by up to a quarter, or by 0.04 × 10²¹ V/m² where it is small."]}, "run_times": {"this_property": ["r²SCAN single point with electric field gradients, 2 runs (8 atoms, spin-polarised): 28 s (1,372 k-points) and 43 s (2,916 k-points) on 16 vCPUs (AMD EPYC)."]}}